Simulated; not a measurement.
{"formula": "InGaBr4", "space_group": "P2/c", "property": "effective masses", "method": {"name": "r²SCAN+rVV10 without spin–orbit coupling or phonons, as the bare bands' conductivity masses, averaged over each edge's carriers at 300 K", "program": "The DFT code and BoltzTraP2 26.3.1", "known_error": "In our tests against HSE06 with spin–orbit coupling, r²SCAN's mean masses were 8% off for the electrons of 12 semiconductors and 13% off for the holes of nine, which were mostly too light."}, "notes": ["A carrier's mass is the harmonic mean over directions.", "The distance to the next band is the least at one k-point, among the states within 0.1 eV of the edge.", "Coordinates of k are in the reciprocal axes of the conventional cell.", "The remaining notes are on the crystal's structure and ground state.", "The gap of a halide in r²SCAN+rVV10 is typically 25 to 35% too narrow, by our tests."], "structure": {"cell": {"a": 8.679, "b": 7.332, "c": 13.027, "beta": 106.3}, "sites": [["In", "2e", 0, 0.0888, 0.25], ["In", "2f", 0.5, 0.6211, 0.25], ["Ga", "4g", 0.2843, 0.2127, 0.047], ["Br", "4g", 0.1531, 0.4267, 0.1264], ["Br", "4g", 0.1993, 0.2622, 0.8612], ["Br", "4g", 0.21, 0.0798, 0.5858], ["Br", "4g", 0.4394, 0.2598, 0.3921]], "relaxed_in": "r²SCAN+rVV10", "starting_structure": "a calculated one from the Materials Project"}, "values": {"electron_mass_mₑ": 0.69, "electron_masses_by_direction_mₑ": {"at 3° from the normal to the ab plane": 0.5, "along b": 0.8, "at 3° from a": 0.91}, "electron_density_of_states_mass_mₑ": 1.1, "effective_density_of_conduction_states_at_300_K_per_cm3": 2.8e+19, "conduction_bottom_at": "near k = (0.26, 0, 0.01)", "distance_to_the_next_conduction_band_eV": 0.07, "hole_mass_mₑ": 2.1, "hole_masses_by_direction_mₑ": {"at 20° from the normal to the bc plane": 1.4, "along b": 2.3, "at 20° from c": 3.9}, "hole_density_of_states_mass_mₑ": 2.1, "effective_density_of_valence_states_at_300_K_per_cm3": 7.6e+19, "valence_top_at": "Γ", "distance_to_the_next_valence_band_eV": 0.04}, "ground_state": {"method": "r²SCAN+rVV10", "program": "dft", "energy_above_hull_meV_per_atom": 0, "magnetic_order": "none"}, "run_times": {"this_property": ["r²SCAN+rVV10 single point with band energies, 6 runs (24 atoms, 12 k-points): from 11 s (bands at 17 k-points) to 68 s (bands at 320 k-points) on 16 vCPUs (AMD EPYC), summing to 4.0 min.", "r²SCAN+rVV10 single point with band energies (24 atoms, 12 k-points, bands at 1 k-point): 11 s on 4 vCPUs (AMD EPYC).", "BoltzTraP2, band interpolation and Boltzmann transport (24 atoms, 7 bands, 435 irreducible k-points): 9 s on 4 vCPUs (Intel Xeon).", "Together these used 66 vCPU-minutes."]}}